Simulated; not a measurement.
{"material": "amorphous Ge₃₇Si₁₈Se₄₅", "family": "infrared chalcogenide glasses", "design": {"base": "Se", "second": "Ge", "second_percent": 37, "third": "Si", "third_percent": 18, "fourth": null, "fourth_percent": 0}, "nominal_atomic_percent": {"Ge": 37.0, "Se": 45.0, "Si": 18.0}, "method": "One cell of this glass, which learned potentials quenched from the melt and DFT then relaxed. One cell's values scatter about the glass's. The melts were cooled under a load, which was chosen to bring six trial glasses near their measured densities. So fast a quench leaves more disorder than a real glass has, and the composition may really crystallise or unmix. VASP then calculated the cells in r²SCAN+rVV10 at one k-point, without spin. A cell counts as relaxed if no force is over 0.15 eV/Å. A learned potential proposes how the ions follow a strain or a field, and directions in which it slides are pinned. That can leave one cell's modulus a fifth too high. The moduli are Voigt's averages, an upper bound. Neighbours are counted within 0.4 Å of the sum of their covalent radii but not across four-membered rings, and their means are over the atoms. The mean bond length averages each kind of bond's median. The formation energy is from the elements' crystals and molecules, whose runs had their own cutoff and k-meshes, with no correction. The electrons' responses are plain r²SCAN's. The spectrum is of independent electrons on a finer mesh, with the empty bands raised by HSE06's shift. Tauc's line is fitted where α is 100,000 to 400,000 per cm. The index is at 1550 nm, from that spectrum alone. The index leaves out the defects' absorption, below the Tauc gap or under 0.25 eV in r²SCAN. A nearly gapless cell's index can be a fifth from the others'.", "check_against_measurements": {"summary": "Against measurements on chalcogenide films and glasses, this method's mean error, and its root-mean-square error in a change, were: density 3% low and 4% (32 cases, and 1 with no value); Young's modulus 14% low and 20% (32 cases); index 7% high and 11% (18 cases); dielectric constant κ 4% high and 24% (8 cases, and 2 with no value); Tauc gap 22% low and 29% (27 cases). Over amorphous materials of all sorts, they were 1% high and 2% for 50 bond lengths, and 1% high and 13% for 53 coordination numbers. Between like materials the Tauc gap did no better than predicting no change. There were too few cases to judge dielectric constant κ. No formation energy or thermal conductivity was compared.", "properties": {"density": {"bar": "met", "least_change_taken_as_resolved": "10%"}, "Young's modulus": {"bar": "missed, with an error in a change of 20%, against a bar of 13% and 44% for predicting no change", "least_change_taken_as_resolved": "22%"}, "refractive index": {"bar": "missed, with an error in a change of 11%, against a bar of 3.5% and 22% for predicting no change", "least_change_taken_as_resolved": "13%"}, "mean bond length": {"bar": "missed, with an error in a change of 2.7% among films, against a bar of 2% and 22% for predicting no change", "least_change_taken_as_resolved": "4%"}, "mean coordination number": {"bar": "missed, with an error in a change of 13% (15% among films), against a bar of 10% and 69% for predicting no change", "least_change_taken_as_resolved": "17%"}}, "failed": {"Tauc gap, between like materials": "an error in a change of 29%, against a bar of 9% and 24% for predicting no change"}}, "atoms_in_the_cell": {"Ge": 37, "Se": 45, "Si": 18}, "density_g_per_cm3": 4.248, "youngs_modulus_gpa": 38.162, "mean_coordination": 3.1, "mean_bond_length_angstrom": 2.406, "formation_energy_ev_per_atom": -0.163, "bulk_modulus_gpa": 25.43, "shear_modulus_gpa": 15.266, "failures": [], "structure_from_the_learned_potential": {"cubic_cell_side_angstrom": 13.908, "positions_angstrom": {"Ge": [[3.451, 9.948, 10.929], [0.39, 3.122, 7.059], [6.164, 6.62, 1.91], [4.656, 9.828, 6.762], [11.942, 9.625, 12.482], [13.249, 13.379, 12.542], [4.749, 7.994, 0.301], [0.331, 0.543, 2.163], [5.454, 8.819, 11.994], [7.895, 12.133, 10.811], [13.568, 7.62, 7.351], [1.55, 8.014, 5.643], [12.879, 11.318, 5.934], [11.268, 2.151, 9.863], [11.894, 13.655, 9.484], [13.183, 3.663, 9.262], [10.389, 12.112, 10.686], [11.618, 13.138, 7.094], [3.009, 11.496, 7.389], [2.381, 4.6, 6.447], [4.238, 2.915, 6.167], [3.506, 12.206, 9.791], [11.387, 1.034, 5.439], [1.962, 5.87, 4.155], [12.97, 6.242, 9.596], [13.843, 11.045, 2.179], [8.845, 6.82, 1.98], [3.551, 4.803, 8.808], [1.323, 10.57, 5.841], [7.485, 10.25, 12.434], [6.154, 13.716, 7.463], [5.478, 2.076, 8.135], [2.404, 8.276, 9.381], [2.823, 1.009, 5.559], [11.361, 3.343, 1.701], [4.267, 13.074, 6.099], [6.03, 11.911, 9.154]], "Se": [[5.866, 0.775, 1.412], [11.033, 12.542, 12.977], [4.612, 6.117, 3.904], [9.049, 1.457, 5.184], [13.853, 8.727, 1.599], [13.807, 2.542, 0.712], [0.876, 0.771, 6.91], [12.02, 6.971, 12.407], [4.062, 12.868, 12.668], [9.032, 4.604, 3.25], [3.63, 2.404, 9.588], [7.268, 5.306, 7.991], [10.903, 2.586, 12.195], [6.646, 9.837, 8.035], [7.461, 0.218, 12.074], [6.908, 11.26, 0.627], [5.734, 4.443, 0.941], [5.247, 6.748, 10.817], [1.691, 11.764, 3.703], [7.355, 3.814, 11.179], [8.819, 7.588, 5.387], [9.027, 7.286, 10.301], [10.181, 10.385, 3.315], [9.483, 12.035, 7.084], [0.448, 9.45, 8.764], [3.471, 9.934, 1.364], [11.685, 9.32, 6.707], [7.418, 12.465, 4.012], [1.318, 9.943, 12.253], [10.557, 0.961, 1.828], [4.952, 9.76, 4.383], [10.792, 4.689, 6.656], [11.119, 9.936, 10.177], [13.01, 3.782, 3.605], [3.497, 7.685, 7.199], [11.93, 6.955, 3.848], [8.667, 5.602, 13.695], [2.688, 6.76, 0.041], [2.697, 3.216, 2.351], [9.439, 9.181, 13.497], [0.618, 2.86, 11.107], [9.209, 1.808, 8.673], [5.845, 2.687, 4.376], [1.562, 6.121, 10.115], [0.059, 12.858, 10.338]], "Si": [[4.744, 4.001, 2.922], [12.069, 11.661, 3.652], [9.776, 7.119, 12.464], [12.056, 0.121, 3.287], [2.503, 1.063, 3.182], [5.179, 12.088, 4.16], [12.321, 3.235, 5.673], [10.696, 8.665, 4.7], [7.261, 5.873, 10.209], [0.71, 12.643, 0.55], [8.062, 13.473, 5.977], [7.423, 3.231, 8.979], [6.129, 13.21, 13.646], [13.047, 1.894, 12.557], [4.177, 13.425, 2.399], [10.154, 5.802, 4.783], [1.762, 8.804, 0.25], [3.063, 12.232, 0.688]]}}, "structure_relaxed_by_dft": {"cubic_cell_side_angstrom": 13.816, "positions_angstrom": {"Ge": [[3.429, 9.9, 10.812], [0.336, 3.127, 7.099], [6.179, 6.617, 1.951], [4.609, 9.787, 6.796], [11.92, 9.537, 12.348], [13.22, 13.25, 12.464], [4.761, 7.945, 0.312], [0.347, 0.531, 2.134], [5.426, 8.796, 11.913], [7.875, 12.107, 10.739], [13.492, 7.492, 7.197], [1.582, 7.944, 5.551], [12.802, 11.226, 5.82], [11.181, 2.146, 9.755], [11.868, 13.58, 9.365], [13.042, 3.745, 9.261], [10.375, 12.036, 10.573], [11.545, 13.014, 7.002], [2.926, 11.452, 7.357], [2.247, 4.665, 6.466], [4.119, 2.988, 6.133], [3.377, 12.213, 9.731], [11.324, 1.023, 5.387], [1.948, 5.836, 4.06], [12.79, 6.313, 9.546], [13.774, 10.946, 2.123], [8.837, 6.771, 1.968], [3.447, 4.805, 8.782], [1.312, 10.462, 5.787], [7.489, 10.195, 12.321], [6.093, 13.687, 7.422], [5.367, 2.123, 8.086], [2.401, 8.199, 9.294], [2.769, 1.044, 5.529], [11.317, 3.411, 1.72], [4.218, 13.018, 6.062], [5.944, 11.96, 9.164]], "Se": [[5.838, 0.79, 1.467], [11.031, 12.341, 12.903], [4.637, 6.078, 3.905], [8.992, 1.466, 5.125], [13.726, 8.625, 1.562], [13.741, 2.528, 0.702], [0.798, 0.747, 6.835], [12.004, 6.827, 12.393], [4.127, 12.805, 12.556], [8.92, 4.542, 3.224], [3.479, 2.354, 9.519], [7.208, 5.269, 7.896], [10.772, 2.407, 12.111], [6.572, 9.832, 8.11], [7.529, 0.262, 12.071], [6.932, 11.171, 0.641], [5.75, 4.445, 0.935], [5.188, 6.769, 10.676], [1.687, 11.705, 3.676], [7.274, 3.811, 11.129], [8.688, 7.543, 5.332], [9.031, 7.181, 10.196], [10.087, 10.316, 3.249], [9.395, 11.938, 7.057], [0.448, 9.351, 8.65], [3.441, 9.839, 1.393], [11.615, 9.229, 6.628], [7.355, 12.445, 3.971], [1.316, 9.839, 12.163], [10.493, 1.017, 1.751], [4.948, 9.681, 4.41], [10.624, 4.613, 6.65], [11.092, 9.844, 10.035], [12.954, 3.769, 3.643], [3.533, 7.61, 7.134], [11.831, 6.855, 3.843], [8.682, 5.512, 13.627], [2.719, 6.655, 0.068], [2.695, 3.186, 2.252], [9.429, 9.109, 13.382], [0.574, 2.874, 11.098], [9.051, 1.696, 8.693], [5.759, 2.634, 4.372], [1.527, 6.086, 10.119], [0.127, 12.736, 10.247]], "Si": [[4.724, 3.974, 2.893], [11.977, 11.586, 3.548], [9.771, 7.026, 12.368], [11.962, 0.137, 3.211], [2.497, 1.062, 3.156], [5.138, 11.988, 4.157], [12.219, 3.219, 5.696], [10.589, 8.589, 4.644], [7.205, 5.844, 10.111], [0.772, 12.536, 0.539], [8.0, 13.411, 5.945], [7.338, 3.208, 8.939], [6.165, 13.145, 13.602], [12.939, 1.836, 12.495], [4.145, 13.307, 2.398], [10.023, 5.734, 4.78], [1.761, 8.689, 0.248], [3.11, 12.124, 0.644]]}}, "run_times": ["melt and quench on a learned NEP in LAMMPS, and an anneal on PET-MAD-S 1.6, 6 runs (100 atoms): 889 to 1,279 s each on 4 vCPUs (AMD EPYC, Intel Xeon).", "r²SCAN+rVV10 relaxation in VASP, 6 runs (100 atoms): 501 to 879 s each on 16 vCPUs (AMD EPYC, Intel Xeon).", "r²SCAN response to a field in VASP, 4 runs (100 atoms): 1,395 to 2,387 s each on 16 vCPUs (AMD EPYC, Intel Xeon).", "r²SCAN+rVV10 force constants in VASP, 4 runs (100 atoms): 427 to 609 s each on 16 vCPUs (AMD EPYC, Intel Xeon).", "r²SCAN+rVV10 elastic constants in VASP, 6 runs (100 atoms): 692 to 967 s each on 16 vCPUs (AMD EPYC, Intel Xeon).", "HSE06 levels in VASP, 4 runs (100 atoms): 107 to 174 s each on 16 vCPUs (AMD EPYC, Intel Xeon).", "r²SCAN optical spectrum in VASP, 4 runs (100 atoms): 391 to 599 s each on 16 vCPUs (AMD EPYC, Intel Xeon)."]}